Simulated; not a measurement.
{"formula": "Zn2Sn2As3P", "space_group": "C2", "property": "point defect", "of": {"defect": "Sn vacancy"}, "method": {"name": "r²SCAN+rVV10 supercell at one k-point, searched from several starting structures in PBEsol, corrected for its size, and set against HSE06's band edges", "program": "VASP 6.6.1, with our DFT code for the band edges and the permittivity, and pydefect 0.10.1 for the correction", "known_error": "This sort of defect wasn't checked systematically, but donors' levels deeper than 0.1 eV were 0.4 eV from measured ones on average, and anion vacancies' 0.6 eV; formation energies were 0.5 eV off for Schottky and Frenkel pairs, nearly all in halides, and a like calculation of neutral oxygen vacancies was 0.8 eV off."}, "notes": ["Charges from +2 to −4 were calculated, in a supercell of 48 atoms whose images lie 10.8 Å apart. There, at one mean-value k-point, away from Γ, VASP relaxed 56 defect structures with PBEsol, and then, with r²SCAN+rVV10, the best at each charge that the defect held. A relaxation stops, often at its first step in the second functional, once it is predicted to gain under 4 meV more in the first or 8 meV in the second, and that gain is counted. One that runs out of steps may have up to 50 meV left. The size correction (after Kumagai and Oba) uses a static permittivity of 14.5 to 15.1 by axis.", "At a charge of −2 or above, the vacancy's holes can bond the anions around it in many ways. So further starting structures brought those anions together, or moved one towards the empty site. The most promising new structures, if any, were also relaxed in r²SCAN+rVV10, and count where it finds them clearly lower. A still lower one isn't ruled out."], "caution": "The crystal's structure or ground state is in some doubt; see the notes after the results.", "structure": {"cell": {"a": 12.968, "b": 5.792, "c": 5.775, "beta": 116.44}, "sites": [["Zn", "4c", 0.1206, 0, 0.8604], ["Sn", "4c", 0.1244, 0.4877, 0.3776], ["As", "2a", 0, 0.7662, 0], ["As", "4c", 0.2499, 0.7416, 0.7769], ["P", "2b", 0, 0.2252, 0.5]], "relaxed_in": "r²SCAN+rVV10", "starting_structure": "a calculated one from the Open Quantum Materials Database"}, "values": {"host_band_gap_eV": 0.97, "stable_charges": [0], "transition_levels": [], "formation_energy_with_fermi_level_at_valence_band_top_eV": {"+2": 1.98, "+1": 2.04, "0": 1.84, "-1": 3.23, "-2": 4.38, "-3": 5.4, "-4": 6.56}, "formation_energy_with_fermi_level_in_mid_gap_eV": 1.84, "growth_for_these_energies": {"favours_the_defect": "most", "chemical_potentials_from_elements_at_0_K_eV": {"Sn": -0.13}, "in_equilibrium_with": ["solid ZnSnP₂ from the Materials Project", "solid ZnP₂ from the Materials Project"]}, "opposite_growth": {"chemical_potentials_from_elements_at_0_K_eV": {"Sn": 0.0}, "in_equilibrium_with": ["elemental Sn"], "adds_to_formation_energy_eV": 0.13}}, "ground_state": {"method": "r²SCAN+rVV10", "program": "our DFT code", "energy_above_hull_meV_per_atom": 2, "magnetic_order": "none"}, "notes_on_the_results": {"notes": ["Aligned by the mean electrostatic potential, HSE06's valence-band top lies 0.19 eV below r²SCAN+rVV10's, and its conduction-band bottom 0.21 eV above r²SCAN+rVV10's, whose gap is 0.57 eV with the supercell's settings. These values leave out spin–orbit coupling, which narrows the ground state's gap by 0.07 eV. Unless it is said below, a deep level stays put while those edges move, so its depth changes by that edge's shift.", "The defect is neutral at every Fermi level, with no level in the gap. No positive state was found to be stable in the gap (though the crossing (+2/0) lies only 0.07 eV inside the valence band). No negative state was found to be stable in the gap (though the crossing (0/−1) lies only 0.42 eV inside the conduction band).", "At a charge of 0, one As atom nearby moves 2.5 Å, into the empty site, and then has 1 P at 2.39 Å and 2 As at 2.51 Å.", "At a charge of +2 it or the atoms near it can rearrange, but the best such structure that was found misses being stable by 0.14 eV where it comes nearest: one As atom nearby moves 2.4 Å, into the empty site, and then has 1 P at 2.37 Å and 2 As at 2.48 to 2.50 Å.", "These energies put the crystal 2 meV per atom above its competing phases of other formulas, which is within the functional's error, so it is taken as level with them, which narrows the chemical potentials' range or fixes them.", "At a charge of +1, where it isn't stable, the last carriers may be the band's own, which only so small a cell holds near the defect. The size correction reaches 3.1 eV, so the energy at a charge of −3 and −4 is less sure. At a charge of 0 it has in effect become As on Sn's site beside a vacancy of As. No barrier to that change was calculated, so a plain vacancy may persist, with other levels. Only the nearest neighbours are listed, so longer bonds may be left out.", "The remaining notes are on the crystal's structure and ground state.", "At its size, the gap in r²SCAN+rVV10 is typically 20 to 40% too narrow, by our tests, and can be under half the real one."]}, "run_times": {"this_property": ["Our DFT code, r²SCAN single point, 2 runs (8 atoms): 11 s (48 k-points) and 22 s (200 k-points) on 4 vCPUs (AMD EPYC).", "Our DFT code, r²SCAN single point with band energies (8 atoms, 135 k-points, bands at 172 k-points): 15 s on 16 vCPUs (AMD EPYC).", "Our DFT code, r²SCAN single point with band energies, 2 runs (8 atoms): 12 s (5×5×5 k-mesh, bands at 4 k-points) and 19 s (135 k-points, bands at 5 k-points) on 4 vCPUs (AMD EPYC).", "Our DFT code, HSE06 single point with band energies (8 atoms, 75 k-points, bands at 3 k-points): 1.9 min on 16 vCPUs (AMD EPYC).", "Our DFT code, r²SCAN DFPT Γ-point phonons, permittivity and Born charges with their ground state (8 atoms, 200 k-points, further k-points of its own for the field's response): 3.7 min on 16 vCPUs (AMD EPYC).", "pydefect, finite-size charge corrections, 53 runs: 2 to 4 s each on 4 vCPUs, summing to 2.2 min.", "Its runs, timed or not, include those on the perfect crystal, and any on an element, but not those behind its hull of competing phases."]}}